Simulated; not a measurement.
{"formula": "Mg3NiPd12", "space_group": "P4/mmm", "property": "relaxed structure and formation energy", "method": {"name": "r²SCAN", "program": "dft", "known_error": "On magnetic metals in our tests, it missed measured formation enthalpies by 0.08 eV per atom and volumes by 2% on average. Its competing phases and elements may have used any of our builds. Put on one zero, their energies agreed within 0.13 meV per atom in nine of ten, but about one magnetic run in fifty ended in another state."}, "notes": ["A learned potential took the relaxation's first steps, and DFT finished it. No distortion of lower symmetry was looked for, except any that an order of spins or orbitals brings, so the crystal may be unstable against one.", "The hull is built from a list of measured and predicted phases of these elements, in the same method. Most of those were relaxed by a learned potential and then loosely by DFT, which in a few left the potential's cell as it was.", "In our tests the cohesive energies of 22 transition metals missed by 0.4 eV per atom on average, and a compound carries its elements' errors in proportion.", "The states at the Fermi level are averaged over about 0.1 eV.", "A label such as Mg1 counts that element's sites, in the structure's order.", "The formation energy is relative to hcp Mg, ferromagnetic fcc Ni and fcc Pd (ferromagnetic in r²SCAN, unlike the real metal; the moments lower that metal by about 10 meV per Pd atom).", "Our list of phases has no other structure of this formula, so none was compared.", "r²SCAN can give a metal moments that are too large, or that the real one lacks, and can choose the wrong order."], "caution": "Some of these results are doubtful; see the notes after them.", "structure": {"cell": {"a": 3.897, "c": 15.682}, "sites": [["Mg", "1a", 0, 0, 0], ["Mg", "2g", 0, 0, 0.2536], ["Ni", "1b", 0, 0, 0.5], ["Pd", "1c", 0.5, 0.5, 0], ["Pd", "1d", 0.5, 0.5, 0.5], ["Pd", "2h", 0.5, 0.5, 0.2544], ["Pd", "4i", 0, 0.5, 0.1272], ["Pd", "4i", 0, 0.5, 0.3815]], "relaxed_in": "r²SCAN", "before_relaxation": {"source": "a calculated one from the Alexandria database", "space_group": "P4/mmm", "cell": {"a": 3.95, "c": 15.772}, "sites": [["Mg", "1a", 0, 0, 0], ["Mg", "2g", 0, 0, 0.2538], ["Ni", "1b", 0, 0, 0.5], ["Pd", "1c", 0.5, 0.5, 0], ["Pd", "1d", 0.5, 0.5, 0.5], ["Pd", "2h", 0.5, 0.5, 0.2542], ["Pd", "4i", 0, 0.5, 0.1272], ["Pd", "4i", 0, 0.5, 0.381]]}}, "values": {"formation_energy_eV_per_atom": -0.338, "energy_above_hull_meV_per_atom": 27, "cohesive_energy_eV_per_atom": 4.02, "band_gap_eV": 0.0, "states_at_fermi_level_per_eV_per_atom": 0.99, "unenhanced_sommerfeld_coefficient_mJ_per_K2_per_mol_of_atoms": 2.34, "density_g_per_cm3": 9.82, "volume_Å3_per_atom": 14.88, "magnetic_order": "ferromagnetic", "kind_of_order_is_decided_in_this_method": false, "net_moment_μB_per_formula_unit": 2.25, "dimensions_of_bonding": 3, "is_polar": false, "nearest_neighbours_Å": {"Ni–Pd": 2.69, "Pd–Pd": 2.69, "Mg–Pd": 2.76}, "neighbours": {"Mg1 and Mg2": "12 Pd at 2.76 to 2.80 Å [cuboctahedron]", "Ni": "12 Pd (8 at 2.69 and 4 at 2.76 Å) [cuboctahedron]", "Pd1 and Pd3": "4 Mg at 2.76 Å and 8 Pd at 2.79 Å [cuboctahedron]", "Pd2": "8 Pd at 2.69 Å and 4 Ni at 2.76 Å [cuboctahedron]", "Pd4": "8 Pd (4 at 2.76 and 4 at 2.79 Å) and 4 Mg (2 at 2.78 and 2 at 2.79 Å) [cuboctahedron]", "Pd5": "2 Ni at 2.69 Å, 8 Pd (2 at 2.69, 4 at 2.76 and 2 at 2.79 Å) and 2 Mg at 2.80 Å [cuboctahedron]"}, "shortest_distances_of_other_pairs_Å": {"Mg–Ni": 3.86, "Mg–Mg": 3.9, "Ni–Ni": 3.9}, "lowest_mixture_of_other_formulas": [{"formula": "MgPd5", "space_group": "Cmmm", "share_of_atoms": 0.562, "formation_energy_eV_per_atom": -0.334, "structure_is_from": "Alexandria"}, {"formula": "MgPd3", "space_group": "I4/mmm", "share_of_atoms": 0.375, "formation_energy_eV_per_atom": -0.471, "structure_is_from": "the Materials Project"}, {"formula": "Ni", "share_of_atoms": 0.062}], "energy_above_that_mixture_meV_per_atom": 27}, "notes_on_the_results": {"notes": ["The magnetic order is undecided, since the lowest states are too close to rank with confidence."]}, "run_times": {"relaxation_and_ground_state": ["The learned potential PET-OMat, first guess at the structure, which DFT may not use (16 atoms): 6 s on 4 vCPUs (AMD EPYC).", "r²SCAN single point, 3 runs (16 atoms, spin-polarised): from 46 s (196 k-points, light settings) to 58 s (32 k-points) on 4 vCPUs, summing to 2.6 min.", "r²SCAN single point, 7 runs (spin-polarised): from 46 s (16 atoms, 256 k-points, light settings) to 3.5 min (32 atoms, 576 k-points) on 16 vCPUs (Intel Xeon), summing to 12 min.", "r²SCAN relaxation (16 atoms, 196 k-points, spin-polarised, 5 steps): 87 s on 16 vCPUs (Intel Xeon).", "r²SCAN single point (16 atoms, 196 k-points, light settings): 11 s on 4 vCPUs (AMD EPYC).", "r²SCAN single point, 4 runs (spin-polarised): from 56 s (32 atoms, 128 k-points, light settings) to 4.8 min (32 atoms, 576 k-points) on 16 vCPUs, summing to 14 min.", "r²SCAN relaxation (32 atoms, 80 k-points, spin-polarised, 4 steps): 2.0 min on 16 vCPUs (Intel Xeon).", "r²SCAN single point with band energies (16 atoms, 1,152 k-points, bands at 111 k-points, spin-polarised): 2.2 min on 16 vCPUs (Intel Xeon).", "Together these used 8.6 vCPU-hours."]}}